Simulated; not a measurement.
{"series": "Ions by the loss of X from Zr(OH)3X, in the gas", "what_changes": "the ligand X", "about": "These values are gathered from the members' own records, and the series may have further members that aren't given here. A pair of members is compared in the methods that have both. The methods disagree on it if two put it in opposite orders, each by more than any stated margin, and it's otherwise too close to tell if one is within that margin. Signs are counted likewise. A percentage is null where the mean size is within the margin. Agreement between methods doesn't show that they're right.", "quantities": [{"quantity": "the threshold at 0 K of dissociative attachment, with the electron on what is lost, in eV", "methods_and_checks": ["A threshold is the least energy that an electron has to bring for the parts at rest, with no barrier or resonance calculated, and a negative one means that the step gives out energy. Single points in PySCF, in a triple-zeta basis with diffuse functions (quadruple zeta for CCSD(T)), on ωB97X-D3(BJ) structures, with a shared spin–orbit shift and, unless the value is vertical, zero-point energy. A member may never have been made. Each ion has the lowest form that any start reached. Other isomers weren't searched for, and may lie lower. Thresholds of attachment aren't checked against measurements."], "members": [{"member": "e⁻ + ZrCp(OH)3 → Zr(OH)3 + Cp⁻ (X = Cp)", "ωB97M-V": 2.17, "PBE0-D3(BJ)": 2.12, "r²SCAN-D4": 2.09, "B2GP-PLYP-D3(BJ)": 2.22}, {"member": "e⁻ + ZrF(OH)3 → Zr(OH)3 + F⁻ (X = F)", "ωB97M-V": 3.36, "PBE0-D3(BJ)": 3.32, "r²SCAN-D4": 3.37, "B2GP-PLYP-D3(BJ)": 3.32, "CCSD(T)": 3.36}, {"member": "e⁻ + ZrCl(OH)3 → Zr(OH)3 + Cl⁻ (X = Cl)", "ωB97M-V": 1.57, "PBE0-D3(BJ)": 1.57, "r²SCAN-D4": 1.57, "B2GP-PLYP-D3(BJ)": 1.65, "CCSD(T)": 1.6}, {"member": "e⁻ + Zr(NMe2)(OH)3 → Zr(OH)3 + NMe2⁻ (X = NMe2, dimethylamido)", "ωB97M-V": 3.18, "PBE0-D3(BJ)": 3.15, "r²SCAN-D4": 3.06, "B2GP-PLYP-D3(BJ)": 3.28, "CCSD(T)": 3.24}, {"member": "e⁻ + Zr(OH)4 → Zr(OH)3 + OH⁻ (X = OH, hydroxo)", "ωB97M-V": 3.68, "PBE0-D3(BJ)": 3.65, "r²SCAN-D4": 3.63, "B2GP-PLYP-D3(BJ)": 3.66, "CCSD(T)": 3.64}], "agreement": {"margin": 0.05, "all methods": {"on_each_member's_sign": {"agree": 5, "disagree": 0}, "on_each_pair's_order": {"agree": 9, "disagree": 0, "too_close_to_tell": 1}}, "PBE0-D3(BJ) against ωB97M-V": {"on_each_member's_sign": {"agree": 5, "disagree": 0}, "on_each_pair's_order": {"agree": 10, "disagree": 0}, "mean_difference": -0.03, "mean_absolute_difference_as_percent_of_the_mean_size": 1.1, "mean_absolute_difference_in_changes_between_members_as_percent_of_their_mean_size": 2.0}, "r²SCAN-D4 against ωB97M-V": {"on_each_member's_sign": {"agree": 5, "disagree": 0}, "on_each_pair's_order": {"agree": 10, "disagree": 0}, "mean_difference": -0.048, "mean_absolute_difference_as_percent_of_the_mean_size": 1.9, "mean_absolute_difference_in_changes_between_members_as_percent_of_their_mean_size": 6.3}, "B2GP-PLYP-D3(BJ) against ωB97M-V": {"on_each_member's_sign": {"agree": 5, "disagree": 0}, "on_each_pair's_order": {"agree": 9, "disagree": 0, "too_close_to_tell": 1}, "mean_difference": 0.034, "mean_absolute_difference_as_percent_of_the_mean_size": 2.1, "mean_absolute_difference_in_changes_between_members_as_percent_of_their_mean_size": 7.0}, "CCSD(T) against ωB97M-V": {"on_each_member's_sign": {"agree": 4, "disagree": 0}, "on_each_pair's_order": {"agree": 6, "disagree": 0}, "mean_difference": 0.0125, "mean_absolute_difference_as_percent_of_the_mean_size": 1.1, "mean_absolute_difference_in_changes_between_members_as_percent_of_their_mean_size": 5.1}}}, {"quantity": "the threshold at 0 K of dissociative ionisation, in eV", "methods_and_checks": ["A threshold is the least energy that an electron has to bring for the parts at rest, with no barrier or resonance calculated, and a negative one means that the step gives out energy. Single points in PySCF, in a triple-zeta basis with diffuse functions (quadruple zeta for CCSD(T)), on ωB97X-D3(BJ) structures, with a shared spin–orbit shift and, unless the value is vertical, zero-point energy. A member may never have been made. Each ion has the lowest form that any start reached. Other isomers weren't searched for, and may lie lower. The check that follows covers only the members that are marked as within it. On 16 measured thresholds of dissociative ionisation (of halomethanes, three hydrides and three carbonyls), ωB97M-V is off by a mean of 0.25 eV (2.1%), which passes the limit of 3% that was set beforehand, as do its trends."], "members": [{"member": "e⁻ + ZrCp(OH)3 → Zr(OH)3⁺ + Cp + 2 e⁻ (X = Cp)", "ωB97M-V": 10.27, "PBE0-D3(BJ)": 10.19, "r²SCAN-D4": 10.12, "B2GP-PLYP-D3(BJ)": 10.41}, {"member": "e⁻ + ZrF(OH)3 → Zr(OH)3⁺ + F + 2 e⁻ (X = F)", "ωB97M-V": 13.02, "PBE0-D3(BJ)": 12.87, "r²SCAN-D4": 12.99, "B2GP-PLYP-D3(BJ)": 13.03, "CCSD(T)": 13.1}, {"member": "e⁻ + ZrCl(OH)3 → Zr(OH)3⁺ + Cl + 2 e⁻ (X = Cl)", "ωB97M-V": 11.48, "PBE0-D3(BJ)": 11.42, "r²SCAN-D4": 11.48, "B2GP-PLYP-D3(BJ)": 11.51, "CCSD(T)": 11.52}, {"member": "e⁻ + Zr(NMe2)(OH)3 → Zr(OH)3⁺ + NMe2 + 2 e⁻ (X = NMe2, dimethylamido)", "ωB97M-V": 9.97, "PBE0-D3(BJ)": 9.88, "r²SCAN-D4": 9.79, "B2GP-PLYP-D3(BJ)": 10.1, "CCSD(T)": 10.14}, {"member": "e⁻ + Zr(OH)4 → Zr(OH)3⁺ + OH + 2 e⁻ (X = OH, hydroxo)", "ωB97M-V": 11.71, "PBE0-D3(BJ)": 11.55, "r²SCAN-D4": 11.57, "B2GP-PLYP-D3(BJ)": 11.75, "CCSD(T)": 11.81}], "agreement": {"margin": 0.05, "all methods": {"on_each_member's_sign": {"agree": 5, "disagree": 0}, "on_each_pair's_order": {"agree": 10, "disagree": 0}}, "PBE0-D3(BJ) against ωB97M-V": {"on_each_member's_sign": {"agree": 5, "disagree": 0}, "on_each_pair's_order": {"agree": 10, "disagree": 0}, "mean_difference": -0.108, "mean_absolute_difference_as_percent_of_the_mean_size": 1.0, "mean_absolute_difference_in_changes_between_members_as_percent_of_their_mean_size": 3.6}, "r²SCAN-D4 against ωB97M-V": {"on_each_member's_sign": {"agree": 5, "disagree": 0}, "on_each_pair's_order": {"agree": 10, "disagree": 0}, "mean_difference": -0.1, "mean_absolute_difference_as_percent_of_the_mean_size": 0.9, "mean_absolute_difference_in_changes_between_members_as_percent_of_their_mean_size": 6.4}, "B2GP-PLYP-D3(BJ) against ωB97M-V": {"on_each_member's_sign": {"agree": 5, "disagree": 0}, "on_each_pair's_order": {"agree": 10, "disagree": 0}, "mean_difference": 0.07, "mean_absolute_difference_as_percent_of_the_mean_size": 0.6, "mean_absolute_difference_in_changes_between_members_as_percent_of_their_mean_size": 4.8}, "CCSD(T) against ωB97M-V": {"on_each_member's_sign": {"agree": 4, "disagree": 0}, "on_each_pair's_order": {"agree": 6, "disagree": 0}, "mean_difference": 0.0975, "mean_absolute_difference_as_percent_of_the_mean_size": 0.8, "mean_absolute_difference_in_changes_between_members_as_percent_of_their_mean_size": 4.4}}}, {"quantity": "the threshold at 0 K of dissociative attachment, with the electron on what remains, in eV", "methods_and_checks": ["A threshold is the least energy that an electron has to bring for the parts at rest, with no barrier or resonance calculated, and a negative one means that the step gives out energy. Single points in PySCF, in a triple-zeta basis with diffuse functions (quadruple zeta for CCSD(T)), on ωB97X-D3(BJ) structures, with a shared spin–orbit shift and, unless the value is vertical, zero-point energy. A member may never have been made. Each ion has the lowest form that any start reached. Other isomers weren't searched for, and may lie lower. Thresholds of attachment aren't checked against measurements."], "members": [{"member": "e⁻ + ZrCp(OH)3 → Zr(OH)3⁻ + Cp (X = Cp)", "ωB97M-V": 3.73, "PBE0-D3(BJ)": 3.64, "r²SCAN-D4": 3.6, "B2GP-PLYP-D3(BJ)": 3.78}, {"member": "e⁻ + ZrF(OH)3 → Zr(OH)3⁻ + F (X = F)", "ωB97M-V": 6.47, "PBE0-D3(BJ)": 6.33, "r²SCAN-D4": 6.48, "B2GP-PLYP-D3(BJ)": 6.4, "CCSD(T)": 6.33}, {"member": "e⁻ + ZrCl(OH)3 → Zr(OH)3⁻ + Cl (X = Cl)", "ωB97M-V": 4.93, "PBE0-D3(BJ)": 4.88, "r²SCAN-D4": 4.97, "B2GP-PLYP-D3(BJ)": 4.88, "CCSD(T)": 4.75}, {"member": "e⁻ + Zr(NMe2)(OH)3 → Zr(OH)3⁻ + NMe2 (X = NMe2, dimethylamido)", "ωB97M-V": 3.42, "PBE0-D3(BJ)": 3.34, "r²SCAN-D4": 3.28, "B2GP-PLYP-D3(BJ)": 3.46, "CCSD(T)": 3.37}, {"member": "e⁻ + Zr(OH)4 → Zr(OH)3⁻ + OH (X = OH, hydroxo)", "ωB97M-V": 5.16, "PBE0-D3(BJ)": 5.01, "r²SCAN-D4": 5.06, "B2GP-PLYP-D3(BJ)": 5.12, "CCSD(T)": 5.04}], "agreement": {"margin": 0.05, "all methods": {"on_each_member's_sign": {"agree": 5, "disagree": 0}, "on_each_pair's_order": {"agree": 10, "disagree": 0}}, "PBE0-D3(BJ) against ωB97M-V": {"on_each_member's_sign": {"agree": 5, "disagree": 0}, "on_each_pair's_order": {"agree": 10, "disagree": 0}, "mean_difference": -0.102, "mean_absolute_difference_as_percent_of_the_mean_size": 2.2, "mean_absolute_difference_in_changes_between_members_as_percent_of_their_mean_size": 3.5}, "r²SCAN-D4 against ωB97M-V": {"on_each_member's_sign": {"agree": 5, "disagree": 0}, "on_each_pair's_order": {"agree": 10, "disagree": 0}, "mean_difference": -0.064, "mean_absolute_difference_as_percent_of_the_mean_size": 1.8, "mean_absolute_difference_in_changes_between_members_as_percent_of_their_mean_size": 6.6}, "B2GP-PLYP-D3(BJ) against ωB97M-V": {"on_each_member's_sign": {"agree": 5, "disagree": 0}, "on_each_pair's_order": {"agree": 10, "disagree": 0}, "mean_difference": -0.014, "mean_absolute_difference_as_percent_of_the_mean_size": 1.1, "mean_absolute_difference_in_changes_between_members_as_percent_of_their_mean_size": 4.4}, "CCSD(T) against ωB97M-V": {"on_each_member's_sign": {"agree": 4, "disagree": 0}, "on_each_pair's_order": {"agree": 6, "disagree": 0}, "mean_difference": -0.122, "mean_absolute_difference_as_percent_of_the_mean_size": 2.5, "mean_absolute_difference_in_changes_between_members_as_percent_of_their_mean_size": 4.4}}}]}